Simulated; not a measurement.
{"formula": "MgZrCu", "space_group": "P-62m", "property": "Bader charges", "method": {"name": "r²SCAN, with Bader's analysis of the density", "program": "our DFT code", "known_error": "In our tests on over 100 crystals, our DFT code's and VASP's mean charges of an element differed by 0.01 e in the median, and by about 0.3 e at most, in perchlorates, where our DFT code's match a calculation with all the electrons."}, "notes": ["Sites are numbered by element in the order of the structure's list, and are given only where an element's atoms differ by 0.05 e or more.", "A Bader charge is not an oxidation state: in a salt it's usually smaller, and in an alloy it also counts how the atoms share the space.", "Our own script averages the atoms' charges, and gives any maximum of the density on a bond between two like atoms of a non-metal or metalloid to those atoms.", "Electrons between the atoms, as in an electride, count as an atom's unless the density has a maximum there.", "The remaining notes are on the crystal's structure and ground state.", "r²SCAN can give a metal moments that are too large, or that the real one lacks, and can choose the wrong order."], "structure": {"cell": {"a": 7.342, "c": 3.497}, "sites": [["Mg", "3f", 0.2547, 0, 0], ["Zr", "3g", 0.5927, 0, 0.5], ["Cu", "1b", 0, 0, 0.5], ["Cu", "2c", "1/3", "2/3", 0]], "relaxed_in": "r²SCAN", "starting_structure": "a calculated one from the Alexandria database"}, "values": {"mean_charges_e": {"Mg": 1.47, "Zr": 1.04, "Cu": -2.51}, "charges_of_unlike_sites_e": {"Cu1": -2.81, "Cu2": -2.36}, "mean_basin_volumes_Å3": {"Mg": 6.2, "Zr": 19.2, "Cu": 29.0}}, "ground_state": {"method": "r²SCAN", "program": "our DFT code", "energy_above_hull_meV_per_atom": 78, "magnetic_order": "ferromagnetic"}, "run_times": {"this_property": ["Our DFT code, r²SCAN single point with Bader charges (9 atoms, 672 k-points, spin-polarised): 4.9 min on 4 vCPUs (Intel Xeon)."]}}